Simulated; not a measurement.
{"subject": "A step of wet etching: the Si–Ge bond of SiH(GeH₃)₂–GeH₃, attacked in water by water, helped by NH₃, with 3 further water molecules", "context": "The cluster is a free molecule that stands for one site of SiGe, with no lattice to hold it. The etchant is met in ammonia and the SC-1 clean. Clusters and etchants are crossed systematically, so this needn't be a workable etch, and one step's rate isn't a film's etch rate.", "cluster_smiles": "[GeH3][SiH:1]([GeH3])[GeH3:2]", "etchant_smiles": "[OH2:3].N", "numbered_atoms": "1 is the centre, 2 leaves it, and 3 or an atom like it attacks. Protons on N, O, S and halogens are free to move, so the names are of the starting forms.", "total_charge": 0, "method": {"search": "A learned potential (OrbMol-v2), with a correction for the solvent that we fitted to DFT, searched at random for the complexes, intermediates and saddles, with protons passing directly or by way of the other molecules. It kept only paths on which the named etchant breaks the named bond, though a water may bind the centre too, and which leave the cluster's other bonds whole. So an attack by another of the molecules, on another bond or on a capping group may be faster. Most of that search ran on a quicker network that we taught to copy the potential, which then refined the lowest. All structures are closed shells, so no path by way of radicals, or of the solid's own electrons and holes, was searched.", "structures_and_vibrations": "B3LYP-D4 in PySCF, in a C-PCM continuum of water with SMD's radii (but at least 2 Å for metals), then converged the lowest candidates, followed each saddle downhill to both its ends by relaxations in short steps, and gave the vibrations, by differences of its forces. Its basis is def2-SVP on H to F, and def2-TZVP on heavier atoms without the main groups' f functions, with diffuse functions on N, chalcogens and halogens. Every structure, vibration and energy here is from DFT or beyond. ", "energies": "Final energies are single points by PySCF, in the def2-TZVPD basis with density fitting, in SMD's continuum of water at 25 °C, with SMD18's radii for Br and I and at least 2 Å for each metal. Elements past Kr have def2's scalar-relativistic core potentials, and there is no other relativity, no spin–orbit coupling and no counterpoise correction. The second continuum is C-PCM, with 1.2 times the van der Waals radii (1.32 Å for H, and at least 2.4 Å for metals) and no surface tensions. The values in a vacuum are on the same structures. There most ions with two or more negative charges don't bind their last electrons, which only the basis holds in. CCSD(T) is a composite estimate of its basis limit in a vacuum, with ωB97M-V's solvation energy added: Hartree–Fock in quadruple zeta, MP2's correlation extrapolated from triple and quadruple zeta (both by PySCF), and Psi4's DLPNO-CCSD(T) less its local MP2 in triple zeta, with its normal cut-offs, but for a tight one on pairs and looser ones on triples. The bases are jun-cc-pV(n+d)Z for H, B to F and Al to Cl, cc-pwCVnZ for the d block, and aug-cc-pwCVnZ less its highest diffuse shell for the heavier p block, with core potentials from Cu on. The d block's outer cores and the heavier p block's d shells are correlated, and other cores are frozen. On 14 small reactions of ours, the local approximation was 0.014 eV (0.6% of their mean size) from canonical CCSD(T) on average, and at most 0.04 eV (3%), and bound every complex a little too weakly.", "charges_and_bond_orders": "Charges, Wiberg's bond orders (both in intrinsic atomic orbitals) and frontier levels are ωB97M-V's in SMD. Atoms are numbered by their lines in that point's own structure, and angles are in degrees.", "free_energies": "A free energy adds to each method's energy the zero-point and thermal terms of a rigid rotor and harmonic oscillator, with Grimme's free-rotor entropy for soft modes, at 1 mol/L. Each state is the lowest arrangement that was found for it, with no symmetry number or entropy of conformers, so values are for one bond. Changes of conformer and of hydrogen bonds, the moves of protons away from an intermediate's centre or within the reactants' and products' complexes, and a metal's uptake of water are all taken to be fast.", "barriers_and_rates": "The barrier is the largest rise in free energy along the path, from the separate reactants, their complex, or any intermediate that is reached before that rise's top. B3LYP-D4, with estimated thermal terms, judges which minima off the path are so reached. But where such a minimum seemed deep enough to raise the barrier, and its way in lay within about 30 kJ/mol of that top, ωB97M-V at 25 °C settles it for all methods. Every method's barrier is along the path that is lowest by ωB97M-V, which needn't be its own lowest. Rates are Eyring's, with no tunnelling or recrossing. The continuum is that of pure water at 25 °C at every temperature, which is a rough stand-in for a hot or concentrated bath, and its own entropy is counted in the energy. Bringing molecules together costs a gas's entropy here, so a barrier from the separate reactants probably grows too fast with temperature, by roughly 15 kJ/mol in 100 K, and these rates give no reliable activation energy."}, "known_errors": "These calculations missed their check against measurements, in every method. On 31 measured rates of molecules in water, ωB97M-V's barriers are 13 kJ/mol (17%) off on average, which is over a hundredfold in rate. It orders 49 of 53 clearly different pairs of molecules' rates rightly, but its differences are about as far off as the measured ones are large. Against 19 etch rates of Si, Ge and their compounds, each taken as one site's barrier, it's 27 kJ/mol (30%) off, and orders only 16 of 21 clear pairs rightly, so it doesn't predict selectivities. Its 22 activation energies are 30 kJ/mol (51%) too low on average. No molecule tested an oxidation, fluoride's attack on Si, or any bond of Si or Ge but Si–O, and nothing tested HfO₂, ZrO₂, a low-k film or any III–V compound but AlN. For bonds of Ge, ωB97M-V rightly makes SiGe slower than Si in TMAH, but with a barrier 40 kJ/mol (46%) too high. That of Ge in H₂O₂ is 57 (83%) too high, which wrongly makes it slower than Si there, though it really etches far faster. Water's own path also runs in such a bath, so a barrier above water's doesn't mean that this etchant slows the step. In our own tests, three new searches in place of the one, with an earlier and less thorough way of following them up, moved 102 barriers by 4 kJ/mol (6%) on average, 13 of them by over 10, and by at most 26. Converging and vibrating the structures again in a triple-zeta basis on every atom moved 21 smaller cases' barriers by 1.2 kJ/mol (1.4%) on average, and by at most 4. The forces leave out the grid's response. Adding it, on a finer grid, moved 34 structures' free energies by 0.3 kJ/mol on average (0.4% of a typical barrier), and by at most 3.", "separate_reactants": {"about": "The zero of every level is the cluster alone at 1 mol/L, and the etchant together with its waters at 1 mol/L, each in the continuum.", "cluster": {"centre": "Si2", "centre's_charge": 0.14, "centre's_neighbours": [{"atoms": "Si2–Ge4", "group": "GeH₃, which leaves", "length_ang": 2.39, "bond_order": 0.99, "charge": 0.24}, {"atoms": "Si2–Ge1", "group": "GeH₃", "length_ang": 2.39, "bond_order": 0.99, "charge": 0.24, "angle_from_the_leaving_atom": 110}, {"atoms": "Si2–Ge3", "group": "GeH₃", "length_ang": 2.391, "bond_order": 0.99, "charge": 0.24, "angle_from_the_leaving_atom": 110}, {"atoms": "Si2–H8", "group": "H", "length_ang": 1.49, "bond_order": 0.96, "charge": -0.1, "angle_from_the_leaving_atom": 109}], "highest_filled_eV": -9.488, "lowest_empty_eV": 1.269}, "etchant_with_its_waters": {"molecules": "NH₃ + 4 H₂O", "highest_filled_eV": -10.638, "imaginary_modes_counted_as_real_per_cm": ["34i"]}}, "mechanism": "direct: no adduct of the new group was found to lie on the path", "lowest_path_found": [{"point": "the reactants' complex", "molecules": "Ge₃SiH₁₀ + NH₃ + 4 H₂O", "free_energy_at_25_C_kJ_per_mol": {"ωB97M-V": 29.1, "PBE0-D3(BJ)": 26.4, "r²SCAN-D4": 30.1, "LC-ωPBE-D3(BJ)": 27.2, "ωB97M-V in C-PCM": 45.6}, "energy_without_thermal_terms_by_ωB97M-V_kJ_per_mol": -30.3, "centre": "Si2", "centre's_charge": 0.12, "centre's_neighbours": [{"atoms": "Si2–Ge4", "group": "GeH₃, which leaves", "length_ang": 2.39, "bond_order": 0.99, "charge": 0.25}, {"atoms": "Si2–Ge1", "group": "GeH₃", "length_ang": 2.39, "bond_order": 0.99, "charge": 0.25, "angle_from_the_leaving_atom": 110}, {"atoms": "Si2–Ge3", "group": "GeH₃", "length_ang": 2.39, "bond_order": 0.99, "charge": 0.24, "angle_from_the_leaving_atom": 110}, {"atoms": "Si2–H13", "group": "H", "length_ang": 1.484, "bond_order": 0.96, "charge": -0.1, "angle_from_the_leaving_atom": 109}], "imaginary_modes_counted_as_real_per_cm": ["12i"]}, {"point": "saddle 1", "what": "Between the two ends of its descents, Si2–O7 forms, Si2–Ge4 breaks and H26 moves from O7 to N6.", "unstable_mode_per_cm": "745i", "that_mode_mostly_changes": ["N6–H26", "O7–H26"], "free_energy_at_25_C_kJ_per_mol": {"ωB97M-V": 79.9, "PBE0-D3(BJ)": 76.1, "r²SCAN-D4": 74.7, "LC-ωPBE-D3(BJ)": 83.2, "ωB97M-V in C-PCM": 86.1}, "energy_without_thermal_terms_by_ωB97M-V_kJ_per_mol": 33.9, "centre": "Si2", "centre's_charge": 0.43, "centre's_neighbours": [{"atoms": "Si2–Ge4", "group": "GeH₃, which leaves", "length_ang": 2.566, "bond_order": 0.72, "charge": 0.0}, {"atoms": "Si2–Ge1", "group": "GeH₃", "length_ang": 2.397, "bond_order": 0.96, "charge": 0.19, "angle_from_the_leaving_atom": 91}, {"atoms": "Si2–Ge3", "group": "GeH₃", "length_ang": 2.394, "bond_order": 0.96, "charge": 0.21, "angle_from_the_leaving_atom": 91}, {"atoms": "Si2–O7", "group": "OH₂", "length_ang": 1.969, "bond_order": 0.33, "charge": -0.81, "hydrogen_bonds_accepted": 0, "angle_from_the_leaving_atom": 174}, {"atoms": "Si2–H13", "group": "H", "length_ang": 1.486, "bond_order": 0.9, "charge": -0.14, "angle_from_the_leaving_atom": 89}], "other_changing_bonds": [{"atoms": "N6–H26", "length_ang": 1.343, "bond_order": 0.39}, {"atoms": "O7–H26", "length_ang": 1.171, "bond_order": 0.47}]}, {"point": "intermediate 1", "what": "an intermediate with the bond broken and a new group on the centre", "molecules": "Ge₂SiH₈O + GeH₃⁻ + NH₄⁺ + 3 H₂O", "free_energy_at_25_C_kJ_per_mol": {"ωB97M-V": 56.5, "PBE0-D3(BJ)": 59.3, "r²SCAN-D4": 53.9, "LC-ωPBE-D3(BJ)": 73.3, "ωB97M-V in C-PCM": 68.9}, "energy_without_thermal_terms_by_ωB97M-V_kJ_per_mol": -5.3, "centre": "Si2", "centre's_charge": 0.74, "centre's_neighbours": [{"atoms": "Si2–Ge4", "group": "GeH₃, which leaves", "length_ang": 4.324, "bond_order": 0, "charge": -0.37}, {"atoms": "Si2–Ge1", "group": "GeH₃", "length_ang": 2.388, "bond_order": 0.98, "charge": 0.21, "angle_from_the_leaving_atom": 147}, {"atoms": "Si2–Ge3", "group": "GeH₃", "length_ang": 2.398, "bond_order": 0.95, "charge": 0.17, "angle_from_the_leaving_atom": 83}, {"atoms": "Si2–O8", "group": "OH", "length_ang": 1.668, "bond_order": 0.75, "charge": -0.88, "hydrogen_bonds_accepted": 1, "angle_from_the_leaving_atom": 42}, {"atoms": "Si2–H13", "group": "H", "length_ang": 1.491, "bond_order": 0.9, "charge": -0.16, "angle_from_the_leaving_atom": 94}], "imaginary_modes_counted_as_real_per_cm": ["16i"]}, {"point": "saddle 2", "what": "Between the two ends of its descents, H28 moves from O8 to Ge4.", "unstable_mode_per_cm": "1300i", "that_mode_mostly_changes": ["O8–H28", "Ge4–H28"], "free_energy_at_25_C_kJ_per_mol": {"ωB97M-V": 70.9, "PBE0-D3(BJ)": 66.4, "r²SCAN-D4": 53.3, "LC-ωPBE-D3(BJ)": 78.7, "ωB97M-V in C-PCM": 69.6}, "energy_without_thermal_terms_by_ωB97M-V_kJ_per_mol": 23.2, "centre": "Si2", "centre's_charge": 0.75, "centre's_neighbours": [{"atoms": "Si2–Ge4", "group": "GeH₃, which leaves", "length_ang": 4.099, "bond_order": 0, "charge": -0.12}, {"atoms": "Si2–Ge1", "group": "GeH₃", "length_ang": 2.396, "bond_order": 0.95, "charge": 0.18, "angle_from_the_leaving_atom": 142}, {"atoms": "Si2–Ge3", "group": "GeH₃", "length_ang": 2.4, "bond_order": 0.95, "charge": 0.17, "angle_from_the_leaving_atom": 73}, {"atoms": "Si2–O8", "group": "OH", "length_ang": 1.647, "bond_order": 0.81, "charge": -0.93, "hydrogen_bonds_accepted": 2, "angle_from_the_leaving_atom": 43}, {"atoms": "Si2–H13", "group": "H", "length_ang": 1.494, "bond_order": 0.89, "charge": -0.17, "angle_from_the_leaving_atom": 108}], "other_changing_bonds": [{"atoms": "Ge4–H28", "length_ang": 1.847, "bond_order": 0.55}, {"atoms": "O8–H28", "length_ang": 1.246, "bond_order": 0.38}], "other_imaginary_modes_counted_as_real_per_cm": ["20i"]}, {"point": "the products' complex", "molecules": "Ge₂SiH₇O⁻ + GeH₄ + NH₄⁺ + 3 H₂O", "free_energy_at_25_C_kJ_per_mol": {"ωB97M-V": -19.5, "PBE0-D3(BJ)": -10.5, "r²SCAN-D4": -22.3, "LC-ωPBE-D3(BJ)": -18.8, "ωB97M-V in C-PCM": -7.7}, "energy_without_thermal_terms_by_ωB97M-V_kJ_per_mol": -71.5, "centre": "Si2", "centre's_charge": 0.8, "centre's_neighbours": [{"atoms": "Si2–Ge4", "group": "GeH₄, which leaves", "length_ang": 4.585, "bond_order": 0, "charge": 0.38}, {"atoms": "Si2–Ge1", "group": "GeH₃", "length_ang": 2.404, "bond_order": 0.92, "charge": 0.14}, {"atoms": "Si2–Ge3", "group": "GeH₃", "length_ang": 2.414, "bond_order": 0.92, "charge": 0.14}, {"atoms": "Si2–O8", "group": "O", "length_ang": 1.617, "bond_order": 0.9, "charge": -1.02, "hydrogen_bonds_accepted": 3}, {"atoms": "Si2–H13", "group": "H", "length_ang": 1.499, "bond_order": 0.88, "charge": -0.18}]}], "barrier": {"at_25_C_kJ_per_mol": {"ωB97M-V": 79.9, "PBE0-D3(BJ)": 76.1, "r²SCAN-D4": 74.7, "LC-ωPBE-D3(BJ)": 83.2, "ωB97M-V in C-PCM": 86.1}, "range_over_the_methods_kJ_per_mol": 11.4, "that_range_as_percent_of_ωB97M-V's_barrier": 14, "by_ωB97M-V_it_runs": "from the separate reactants to saddle 1", "its_parts_by_ωB97M-V_kJ_per_mol": {"energy_in_a_vacuum": 29.6, "the_continuum": 4.3, "zero_point_energy": -6.8, "thermal_enthalpy": 3.1, "minus_T_times_entropy": 49.6}, "the_same_rise_by_the_structures'_B3LYP-D4_kJ_per_mol": 95.8}, "rates": [{"celsius": 25, "barrier_by_ωB97M-V_kJ_per_mol": 79.9, "log10_of_the_rate_per_second_with_1_mol_per_L_of_etchant": {"ωB97M-V": -1.2, "PBE0-D3(BJ)": -0.5, "r²SCAN-D4": -0.3, "LC-ωPBE-D3(BJ)": -1.8, "ωB97M-V in C-PCM": -2.3}, "log10_of_the_dilute_rate_constant_from_the_separate_reactants_by_ωB97M-V_L_per_mol_s": -1.2}, {"celsius": 80, "barrier_by_ωB97M-V_kJ_per_mol": 89.4, "log10_of_the_rate_per_second_with_1_mol_per_L_of_etchant": {"ωB97M-V": -0.4, "PBE0-D3(BJ)": 0.2, "r²SCAN-D4": 0.4, "LC-ωPBE-D3(BJ)": -0.8, "ωB97M-V in C-PCM": -1.3}}], "another_path": {"mechanism": "associative: the centre takes a new group, and the bond breaks afterwards", "points": ["the reactants' complex", {"point": "saddle 3", "what": "Between the two ends of its descents, Si2–O9 forms and H29 moves from O9 to N6.", "unstable_mode_per_cm": "140i", "that_mode_mostly_changes": ["Si2–O9"], "free_energy_at_25_C_kJ_per_mol": {"ωB97M-V": 84.3, "PBE0-D3(BJ)": 79.1, "r²SCAN-D4": 75.8, "LC-ωPBE-D3(BJ)": 83.6, "ωB97M-V in C-PCM": 81.8}, "energy_without_thermal_terms_by_ωB97M-V_kJ_per_mol": 22.8, "centre": "Si2", "centre's_charge": 0.29, "centre's_neighbours": [{"atoms": "Si2–Ge4", "group": "GeH₃, which leaves", "length_ang": 2.387, "bond_order": 0.98, "charge": 0.23}, {"atoms": "Si2–Ge1", "group": "GeH₃", "length_ang": 2.458, "bond_order": 0.87, "charge": 0.1, "angle_from_the_leaving_atom": 100}, {"atoms": "Si2–Ge3", "group": "GeH₃", "length_ang": 2.388, "bond_order": 0.98, "charge": 0.22, "angle_from_the_leaving_atom": 117}, {"atoms": "Si2–O9", "group": "OH", "length_ang": 2.342, "bond_order": 0.17, "charge": -0.89, "hydrogen_bonds_accepted": 2, "angle_from_the_leaving_atom": 82}, {"atoms": "Si2–H13", "group": "H", "length_ang": 1.484, "bond_order": 0.93, "charge": -0.12, "angle_from_the_leaving_atom": 118}], "other_changing_bonds": [{"atoms": "N6–H29", "length_ang": 1.109, "bond_order": 0.65}, {"atoms": "O9–H29", "length_ang": 1.496, "bond_order": 0.22}]}, {"point": "intermediate 2", "what": "an adduct", "molecules": "Ge₃SiH₁₁O⁻ + NH₄⁺ + 3 H₂O", "free_energy_at_25_C_kJ_per_mol": {"ωB97M-V": 61.4, "PBE0-D3(BJ)": 60.1, "r²SCAN-D4": 59.0, "LC-ωPBE-D3(BJ)": 68.9, "ωB97M-V in C-PCM": 64.9}, "energy_without_thermal_terms_by_ωB97M-V_kJ_per_mol": 0.5, "centre": "Si2", "centre's_charge": 0.54, "centre's_neighbours": [{"atoms": "Si2–Ge4", "group": "GeH₃, which leaves", "length_ang": 2.394, "bond_order": 0.95, "charge": 0.17}, {"atoms": "Si2–Ge1", "group": "GeH₃", "length_ang": 2.393, "bond_order": 0.95, "charge": 0.17, "angle_from_the_leaving_atom": 117}, {"atoms": "Si2–Ge3", "group": "GeH₃", "length_ang": 2.683, "bond_order": 0.6, "charge": -0.09, "angle_from_the_leaving_atom": 87}, {"atoms": "Si2–O5", "group": "OH", "length_ang": 1.826, "bond_order": 0.44, "charge": -0.88, "hydrogen_bonds_accepted": 2, "angle_from_the_leaving_atom": 97}, {"atoms": "Si2–H13", "group": "H", "length_ang": 1.491, "bond_order": 0.89, "charge": -0.15, "angle_from_the_leaving_atom": 119}], "imaginary_modes_counted_as_real_per_cm": ["144i"]}, {"point": "held point 1", "what": "No lower saddle was found for this part, in which Si2–Ge4 breaks. In its place this is the structure relaxed with Si2–Ge4 held apart, from which DFT falls to the bonded side when it's let go.", "force_left_on_that_bond_eV_per_ang": 0.09, "free_energy_at_25_C_kJ_per_mol": {"ωB97M-V": 80.2, "PBE0-D3(BJ)": 91.2, "r²SCAN-D4": 87.3, "LC-ωPBE-D3(BJ)": 98.5, "ωB97M-V in C-PCM": 97.5}, "energy_without_thermal_terms_by_ωB97M-V_kJ_per_mol": 20.9, "centre": "Si2", "centre's_charge": 0.72, "centre's_neighbours": [{"atoms": "Si2–Ge4", "group": "GeH₃, which leaves", "length_ang": 4.307, "bond_order": 0, "charge": -0.47}, {"atoms": "Si2–Ge1", "group": "GeH₃", "length_ang": 2.397, "bond_order": 0.97, "charge": 0.2, "angle_from_the_leaving_atom": 66}, {"atoms": "Si2–Ge3", "group": "GeH₃", "length_ang": 2.403, "bond_order": 0.96, "charge": 0.19, "angle_from_the_leaving_atom": 69}, {"atoms": "Si2–O5", "group": "OH", "length_ang": 1.7, "bond_order": 0.69, "charge": -0.85, "hydrogen_bonds_accepted": 2, "angle_from_the_leaving_atom": 166}, {"atoms": "Si2–H13", "group": "H", "length_ang": 1.487, "bond_order": 0.93, "charge": -0.14, "angle_from_the_leaving_atom": 86}], "other_imaginary_modes_counted_as_real_per_cm": ["70i", "21i"]}, "intermediate 1", "saddle 2", "the products' complex"], "barrier_at_25_C_kJ_per_mol": {"ωB97M-V": 84.3, "PBE0-D3(BJ)": 91.2, "r²SCAN-D4": 87.3, "LC-ωPBE-D3(BJ)": 98.5, "ωB97M-V in C-PCM": 97.5}}, "net_reaction": {"about": "That bond's reaction with the neutral reagent, between separate molecules in the continuum with no explicit water, each at 1 mol/L but for water, which is pure. Against eight measured equilibria, ωB97M-V's net reactions are 28 kJ/mol (109%) too favourable for the four in which HF replaces a borate's OH, and 6 (47%) off on average for the rest.", "smiles": "O + [GeH3][SiH]([GeH3])[GeH3] >> O[SiH]([GeH3])[GeH3] + [GeH4]", "free_energy_at_25_C_kJ_per_mol": {"ωB97M-V": -49.6, "PBE0-D3(BJ)": -32.9, "r²SCAN-D4": -45.8, "LC-ωPBE-D3(BJ)": -39.9, "CCSD(T)": -44.1, "ωB97M-V in C-PCM": -53.7}, "energy_without_thermal_terms_by_ωB97M-V_kJ_per_mol": -30.7}, "starts_in_the_search": 10142, "doubts": ["Some of these results are doubtful; see the notes after them."], "series": ["Si–GeH₃, with H or GeH₃ on the centre, in which what changes is the number of GeH₃ groups on the centre", "SiH–GeH₃, with SiH₃ or GeH₃ on the centre, in which what changes is the number of GeH₃ groups on the centre", "MH with three M′H₃ groups, one of which leaves, in which what changes is the elements M and M′", "SiH(GeH₃)₂–GeH₃ with each etchant"], "structures_ang": {"the separate cluster": ["Ge -1.909 -0.690 0.993", "Si -0.333 0.466 -0.381", "Ge 1.278 1.575 0.994", "Ge 0.770 -1.084 -1.828", "H -2.629 0.277 1.957", "H -1.181 -1.755 1.840", "H -2.979 -1.405 0.141", "H -1.051 1.481 -1.202", "H 0.602 2.580 1.951", "H 2.040 0.540 1.848", "H 2.310 2.343 0.141", "H 1.814 -0.373 -2.716", "H 1.503 -2.151 -0.988", "H -0.236 -1.806 -2.750"], "the reactants' complex": ["Ge -0.723 3.079 -0.979", "Si -1.041 0.952 0.063", "Ge -2.133 -0.539 -1.453", "Ge -2.353 1.201 2.044", "O 3.197 0.380 1.098", "N -0.520 -2.508 1.733", "O 2.867 1.281 -1.572", "O 1.781 -1.200 -2.027", "O 1.885 -2.053 0.572", "H 0.190 2.960 -2.219", "H -0.074 4.084 -0.004", "H -2.077 3.660 -1.438", "H 0.284 0.394 0.434", "H -3.464 0.077 -1.934", "H -2.447 -1.897 -0.790", "H -1.261 -0.809 -2.700", "H -3.755 1.743 1.694", "H -1.692 2.189 3.029", "H -2.531 -0.150 2.769", "H 2.740 -0.483 0.988", "H 3.110 0.798 0.215", "H -0.818 -1.752 2.355", "H -1.251 -2.603 1.023", "H 0.990 -2.233 1.019", "H 2.179 1.955 -1.691", "H -0.535 -3.367 2.288", "H 2.427 0.426 -1.809", "H 0.853 -1.169 -2.305", "H 2.410 -2.857 0.700", "H 1.763 -1.558 -1.103"], "saddle 1": ["Ge -0.447 -1.757 -0.626", "Si 0.904 0.180 -0.213", "Ge 3.238 -0.208 0.150", "Ge 1.295 0.500 -2.729", "O -2.454 1.235 -2.168", "N -1.847 0.643 2.276", "O 0.552 0.134 1.724", "O -2.638 2.659 0.203", "O 1.296 -2.378 2.704", "H -1.202 -2.301 0.613", "H 0.444 -2.908 -1.152", "H -1.514 -1.518 -1.725", "H 0.312 1.542 -0.159", "H 3.612 -0.761 1.549", "H 3.773 -1.217 -0.895", "H 4.052 1.095 -0.045", "H 1.548 -0.751 -3.640", "H 0.089 1.187 -3.473", "H 2.478 1.444 -3.143", "H -1.588 1.358 -2.597", "H -2.466 0.288 -1.948", "H -1.970 1.022 3.218", "H -2.432 -0.193 2.202", "H -2.203 1.340 1.603", "H 0.791 -0.730 2.136", "H -0.562 0.359 2.006", "H -3.540 3.009 0.228", "H -2.580 2.170 -0.652", "H 0.836 -3.018 2.137", "H 2.222 -2.424 2.417"], "intermediate 1": ["Ge -1.323 1.466 3.185", "Si 0.090 1.933 1.318", "Ge 2.174 0.771 1.564", "Ge 0.865 1.308 -2.890", "O -1.180 -1.690 -2.602", "N 1.078 -2.038 -0.937", "O -0.555 -2.154 1.359", "O -0.748 1.477 -0.051", "O -2.289 -0.728 -0.240", "H -2.728 2.082 3.008", "H -0.704 2.043 4.476", "H -1.489 -0.056 3.378", "H 0.381 3.395 1.265", "H 3.092 1.537 2.543", "H 2.924 0.624 0.222", "H 1.961 -0.646 2.136", "H 1.453 2.364 -3.932", "H 2.145 0.350 -2.900", "H 0.063 0.461 -3.996", "H 0.321 -1.965 -1.658", "H -0.925 -0.913 -3.132", "H -0.283 -1.564 2.079", "H 1.652 -2.870 -1.102", "H -1.813 0.138 -0.155", "H 1.670 -1.201 -0.986", "H 0.615 -2.094 0.001", "H -1.282 -1.672 0.899", "H -0.244 1.503 -0.933", "H -3.224 -0.538 -0.074", "H -1.698 -1.325 -1.847"], "saddle 2": ["Ge -0.075 -0.109 2.618", "Si 0.053 1.454 0.808", "Ge 2.085 2.711 1.042", "Ge 1.624 1.960 -2.945", "O 1.001 -1.812 -0.839", "N -0.842 -3.319 0.615", "O -3.187 -1.791 0.421", "O -0.003 0.682 -0.646", "O -2.348 -0.197 -1.610", "H -1.445 -0.822 2.690", "H 0.141 0.603 3.974", "H 1.006 -1.205 2.493", "H -1.088 2.407 0.957", "H 3.325 1.809 0.845", "H 2.181 3.319 2.462", "H 2.201 3.879 0.037", "H 3.193 1.902 -2.813", "H 1.453 1.408 -4.412", "H 1.434 3.502 -3.211", "H -0.104 -2.789 0.084", "H 1.885 -1.795 -0.444", "H -2.937 -1.165 -0.308", "H -0.553 -3.420 1.594", "H -1.486 0.171 -1.273", "H -1.747 -2.787 0.570", "H -0.964 -4.251 0.206", "H -3.202 -1.245 1.222", "H 0.634 1.203 -1.582", "H -2.899 0.577 -1.797", "H 0.665 -0.879 -0.759"], "the products' complex": ["Ge -1.447 -2.691 -0.258", "Si -1.801 -0.575 0.826", "Ge -2.885 0.878 -0.768", "Ge 0.941 0.004 -2.802", "O 2.924 1.687 -0.086", "N 1.972 -0.886 0.749", "O 0.126 0.064 4.012", "O -0.427 0.046 1.412", "O 0.443 2.451 0.761", "H -0.542 -2.564 -1.506", "H -2.777 -3.323 -0.737", "H -0.768 -3.730 0.671", "H -2.808 -0.825 1.907", "H -4.406 1.010 -0.501", "H -2.302 2.313 -0.730", "H -2.741 0.386 -2.227", "H 1.919 -1.119 -2.414", "H 0.158 0.449 -1.562", "H 1.737 1.198 -3.362", "H 2.030 2.048 0.147", "H 2.995 1.787 -1.047", "H 2.464 -1.286 1.553", "H 2.481 -0.046 0.401", "H 1.922 -1.586 0.003", "H 0.039 0.987 4.292", "H -0.110 0.070 3.040", "H 0.981 -0.573 1.029", "H -0.033 -0.512 -3.876", "H -0.150 2.789 0.074", "H 0.064 1.550 1.001"], "saddle 3": ["Ge 1.183 0.045 -4.035", "Si -0.050 -0.234 -1.927", "Ge 1.754 0.176 -0.417", "Ge -1.666 1.506 -2.167", "O 0.124 0.519 4.028", "N -1.413 1.343 1.747", "O -0.138 -2.642 1.196", "O 1.541 -1.598 3.029", "O -1.261 -0.618 0.041", "H 0.330 -0.226 -5.312", "H 1.746 1.482 -4.252", "H 2.426 -0.881 -4.204", "H -0.486 -1.636 -2.146", "H 2.774 1.143 -1.065", "H 1.325 0.802 0.926", "H 2.526 -1.125 -0.093", "H -1.496 2.566 -1.054", "H -1.559 2.254 -3.519", "H -3.110 0.964 -2.061", "H 0.637 -0.264 3.700", "H -0.392 0.186 4.778", "H -2.383 1.560 1.990", "H -0.985 2.181 1.343", "H -2.147 -0.903 -0.229", "H -0.587 -1.857 0.717", "H -0.894 1.074 2.609", "H 0.342 -3.121 0.504", "H 2.283 -1.216 2.535", "H -1.377 0.515 1.010", "H 0.953 -1.995 2.329"], "intermediate 2": ["Ge 1.469 -0.844 -0.715", "Si -0.841 -0.553 -1.269", "Ge -0.048 -0.302 -3.821", "Ge -1.634 1.700 -1.432", "O -1.395 -0.858 0.444", "N -0.322 0.962 2.270", "O 0.920 -1.094 3.830", "O 1.430 2.637 0.709", "O -0.338 -2.769 2.055", "H 2.032 -2.150 -1.329", "H 2.302 0.313 -1.321", "H 1.810 -0.885 0.798", "H -1.676 -1.654 -1.829", "H -1.240 -0.219 -4.855", "H 0.854 0.882 -4.346", "H 0.741 -1.530 -4.424", "H -2.639 1.898 -2.593", "H -2.328 2.239 -0.149", "H -0.456 2.667 -1.721", "H -2.360 -0.926 0.530", "H -0.818 0.331 1.593", "H 0.209 0.357 2.930", "H 0.328 1.583 1.743", "H -1.000 1.531 2.784", "H 0.536 -1.766 3.210", "H 1.878 -1.149 3.696", "H 2.120 2.076 0.320", "H 0.901 2.922 -0.054", "H -0.719 -2.107 1.418", "H 0.283 -3.293 1.527"], "held point 1": ["Ge 1.201 0.347 1.633", "Si 1.668 -0.498 -0.561", "Ge 0.270 -2.335 -1.229", "Ge 1.465 -3.517 2.504", "O 1.388 0.795 -1.629", "N -2.371 0.496 0.033", "O -1.620 3.086 0.785", "O -1.304 0.695 -2.566", "O 0.452 3.359 -0.996", "H 1.041 1.882 1.578", "H -0.105 -0.252 2.190", "H 2.348 0.025 2.608", "H 3.102 -0.874 -0.688", "H 0.996 -3.691 -1.137", "H -0.166 -2.133 -2.701", "H -1.007 -2.405 -0.368", "H -0.137 -3.640 2.464", "H 1.670 -5.074 2.856", "H 1.490 -3.060 4.047", "H -1.875 -0.210 0.588", "H 1.920 0.821 -2.441", "H -3.379 0.314 0.075", "H -2.038 0.460 -0.959", "H -2.159 1.455 0.406", "H -2.286 3.745 0.536", "H -0.870 3.226 0.154", "H -1.351 -0.141 -3.056", "H -0.356 0.785 -2.331", "H 1.183 3.864 -0.609", "H 0.831 2.472 -1.186"]}, "notes_on_the_results": {"doubts": ["For intermediate 2: a further imaginary mode of 144i cm⁻¹ remained, though it was pushed along that mode and relaxed again."]}, "run_times": ["search by a learned potential (OrbMol-v2) plus a model of solvation (30 atoms): 1,445 s on 32 vCPUs (AMD EPYC).", "convergence of saddles, with the descents to their ends, by B3LYP-D4 in C-PCM water, in PySCF, 5 runs (30 atoms): 796 to 1,416 s each on 16 vCPUs (AMD EPYC).", "relaxation of the lowest candidates by B3LYP-D4 in C-PCM water, in PySCF, 5 runs (30 atoms): 275 to 699 s each on 16 vCPUs (AMD EPYC, Intel Xeon).", "vibrations by B3LYP-D4 in C-PCM water, in PySCF, 8 runs (30 atoms): 701 to 1,403 s each on 32 vCPUs (AMD EPYC, Intel Xeon).", "search by a learned potential (OrbMol-v2) plus a model of solvation, 3 runs (12 to 16 atoms): 19 to 433 s each on 16 vCPUs (AMD EPYC, Intel Xeon).", "relaxation of the lowest candidates by B3LYP-D4 in C-PCM water, in PySCF, 5 runs (3 to 16 atoms): 17 to 155 s each on 4 vCPUs (AMD EPYC).", "vibrations by B3LYP-D4 in C-PCM water, in PySCF (14 atoms): 179 s on 16 vCPUs (AMD EPYC).", "vibrations by B3LYP-D4 in C-PCM water, in PySCF, 4 runs (3 to 16 atoms): 7 to 295 s each on 4 vCPUs (AMD EPYC).", "search by a learned potential (OrbMol-v2) plus a model of solvation, 2 runs (3 to 5 atoms): 10 to 15 s each on 4 vCPUs (AMD EPYC).", "def2-TZVPD single points in PySCF, in four functionals in SMD water, and in ωB97M-V also in C-PCM and a vacuum, 8 runs (30 atoms): 510 to 1,014 s each on 8 vCPUs (AMD EPYC, Intel Xeon).", "def2-TZVPD single points in PySCF, in four functionals in SMD water, and in ωB97M-V also in C-PCM and a vacuum, 5 runs (3 to 16 atoms): 18 to 179 s each on 4 vCPUs (AMD EPYC, Intel Xeon)."]}